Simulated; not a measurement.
{"formula": "Co3(PO4)2", "space_group": "P2_1/c", "property": "a calculation that gave no result", "of": {"calculation": "the dielectric response"}, "method": {"name": "the dielectric response, for the crystal as relaxed in r²SCAN+U (U = 2.3 eV on Co)", "program": "dft"}, "notes": ["Perturbation theory here doesn't take r²SCAN+U with spin. So this calculation moves atoms for the vibrations and the Born charges, and takes the electronic permittivity from HSE06, or failing that from PBEsol. It also repeats the whole in PBEsol, for comparison.", "The remaining notes are on the crystal's structure and ground state.", "In our tests on oxides, the gap in r²SCAN with a U missed measured ones by 0.5 eV on average, and was about as often too wide as too narrow.", "r²SCAN+U can choose the wrong magnetic order, or give one to a crystal that really has none."], "structure": {"cell": {"a": 5.064, "b": 8.371, "c": 8.798, "beta": 120.79}, "sites": [["Co", "2a", 0, 0, 0], ["Co", "4e", 0.0195, 0.1395, 0.6147], ["P", "4e", 0.3425, 0.6944, 0.3027], ["O", "4e", 0.1955, 0.6371, 0.7441], ["O", "4e", 0.1889, 0.5795, 0.1431], ["O", "4e", 0.2767, 0.6432, 0.4472], ["O", "4e", 0.3102, 0.1951, 0.1267]], "relaxed_in": "r²SCAN+U (U = 2.3 eV on Co)", "starting_structure": "a measured one from the Crystallography Open Database"}, "ground_state": {"method": "r²SCAN+U", "program": "dft", "energy_above_hull_meV_per_atom": 0, "magnetic_order": "antiferromagnetic"}, "notes_on_the_results": {"notes": ["It was stopped before it finished."]}, "run_times": {"this_calculation": ["r²SCAN+U finite-difference Γ-point phonons with their ground state, unfinished (52 atoms, 16 k-points, spin-polarised): 5.0 h on 16 vCPUs (AMD EPYC)."]}}